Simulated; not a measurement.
{"formula": "Hf3SnCN", "space_group": "P-3m1", "property": "orbital make-up of the electronic states", "method": {"name": "r²SCAN, with Löwdin's projections of the states", "program": "our DFT code", "known_error": "In our tests on 61 crystals, our DFT code and VASP agreed within 0.05 eV on a centre and 1 point on a share nine times in ten, but another choice of orbitals often changes a share by 10 to 60% of itself, and typically moves a centre by 0.1 eV, or by 0.3 for an early metal's d and 0.7 for a metal's p."}, "notes": ["Our DFT code projects the states on free atoms' orbitals, made orthogonal by Löwdin's method, and our own script averages over energy, so counts and shares are approximate.", "A shell's centre is the mean energy of the middle 80% of its filled states, over all its element's atoms, and its marks are the means around their 10% and 90% points. Its count includes its share of the bonds, so a formally empty shell has one too.", "What a shell has below the lowest energy that is counted, as in the 2s bands of N, O and F, is left out, so its count can be short.", "Energies are from the Fermi level, and states are counted down to −12 eV, or −17 for Sn 5s. A shell may have gaps between its marks, so its centre is a mean and needn't be a level. Weight in a distant band can pull a mark far out, and the centre too.", "Densities of states are of both spins, and are converged to about 5%, except beside narrow peaks and in dips. Those at the Fermi level are averaged over about 0.1 eV, so beside a steep edge they take in its tail.", "The rest of the states lies in shells that aren't named, such as most elements' outer s, or in no orbital, as between the atoms. Most metals' empty p shells aren't projected on, so their neighbours' counts and shares take in part of that weight.", "These states are calculated without spin–orbit coupling, which would split Hf 5d and Sn 5p."], "structure": {"cell": {"a": 3.262, "c": 19.864}, "sites": [["Hf", "1a", 0, 0, 0], ["Hf", "1b", 0, 0, 0.5], ["Hf", "2d", "1/3", "2/3", 0.1291], ["Hf", "2d", "1/3", "2/3", 0.3698], ["Sn", "2c", 0, 0, 0.2503], ["C", "2d", "1/3", "2/3", 0.9306], ["N", "2d", "1/3", "2/3", 0.5632]], "relaxed_in": "r²SCAN", "starting_structure": "a calculated one from the Open Quantum Materials Database"}, "values": {"filled_shells": {"Hf 5d": {"electrons_per_atom": 2.8, "centre_eV": -3.56, "lower_mark_eV": -7.9, "upper_mark_eV": -0.6}, "Sn 5s": {"electrons_per_atom": 1.4, "centre_eV": -8.07, "lower_mark_eV": -10.7, "upper_mark_eV": -3.8}, "Sn 5p": {"electrons_per_atom": 2.7, "centre_eV": -3.72, "lower_mark_eV": -8.1, "upper_mark_eV": -1.6}, "C 2p": {"electrons_per_atom": 3.3, "centre_eV": -3.75, "lower_mark_eV": -5.6, "upper_mark_eV": -2.5}, "N 2p": {"electrons_per_atom": 4.1, "centre_eV": -5.76, "lower_mark_eV": -7.3, "upper_mark_eV": -4.1}}, "states_at_the_fermi_level_per_eV_per_atom": 0.19, "mean_states_per_eV_per_atom_in_ranges_from_the_fermi_level": {"−1.5 to 0 eV": 0.27, "−0.3 to 0 eV": 0.2, "0 to 0.3 eV": 0.24, "0 to 1.5 eV": 0.41}, "shares_at_the_fermi_level_percent": {"Hf 5d": 73, "Sn 5p": 12, "N 2p": 6, "C 2p": 4, "Sn 5s": 2, "the rest": 5}, "states_at_the_fermi_level_per_eV_per_atom_of_its_element": {"Hf 5d": 0.28, "Sn 5s": 0.019, "Sn 5p": 0.13, "C 2p": 0.043, "N 2p": 0.064}}, "ground_state": {"method": "r²SCAN", "program": "our DFT code", "energy_above_hull_meV_per_atom": 54, "magnetic_order": "none"}, "notes_on_the_results": {"notes": ["Within 1.5 eV of the Fermi level the density of states, per eV and atom and averaged over about 0.1 eV, is highest (0.65) at the upper end of that range. Within 1.5 eV of the Fermi level it is lowest (0.18) at −1.20 eV."]}, "run_times": {"this_property": ["Our DFT code, r²SCAN single point with density of states (12 atoms, 507 k-points, 2,116-point k-mesh for the density of states): 51 s on 16 vCPUs (Intel Xeon)."]}}